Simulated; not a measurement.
{"formula": "MgTi11O20", "space_group": "Pm", "property": "relaxed structure and formation energy", "method": {"name": "r²SCAN+U (U = 1.4 eV on Ti)", "program": "dft", "known_error": "On oxides and halides with a U in our tests, it missed measured formation enthalpies by 0.03 eV per atom and volumes by 1% on average. Its competing phases and elements may have used any of our builds. Put on one zero, their energies agreed within 0.13 meV per atom in nine of ten, but about one magnetic run in fifty ended in another state."}, "notes": ["A learned potential took the relaxation's first steps, and DFT finished it. No distortion of lower symmetry was looked for, except any that an order of spins or orbitals brings, so the crystal may be unstable against one.", "The hull is built from a list of measured and predicted phases of these elements, in the same method. Most of those were relaxed by a learned potential and then loosely by DFT, which in a few left the potential's cell as it was.", "The energies of the metals with a U, and of O₂, F₂ and Cl₂, each have a shift that is fitted to measured formation enthalpies.", "A label such as Mg1 counts that element's sites, in the structure's order.", "The formation energy is relative to hcp Mg, Ti's fitted energy and O₂'s fitted energy.", "In our tests on six oxides and oxyhalides of Ti or V with one d electron, the gap in r²SCAN with a U was 0.1 to 0.7 eV too narrow in three, but about 0.8 too wide in the three whose measured gaps are only 0.1 to 0.2 eV.", "r²SCAN+U can choose the wrong magnetic order, or give one to a crystal that really has none.", "A U can give moments to a compound with one d electron that really has none, as it does the metal SrVO₃, and VO₂, whose ions really pair.", "With a U, an order of the d orbitals can distort a crystal far more than it really does."], "caution": "Some of these results are doubtful; see the notes after them.", "structure": {"cell": {"a": 7.536, "b": 10.024, "c": 10.569, "beta": 109.93}, "sites": [["Mg", "1a", 0, 0, 0], ["Mg", "1b", 0.3117, 0.5, 0.541], ["Ti", "1a", 0.0039, 0, 0.5018], ["Ti", "1a", 0.4892, 0, 0.2444], ["Ti", "1a", 0.5077, 0, 0.7462], ["Ti", "1b", 0.3003, 0.5, 0.0379], ["Ti", "1b", 0.8022, 0.5, 0.7887], ["Ti", "1b", 0.8043, 0.5, 0.2861], ["Ti", "2c", 0.3314, 0.1858, 0.9943], ["Ti", "2c", 0.336, 0.191, 0.498], ["Ti", "2c", 0.4678, 0.3127, 0.7947], ["Ti", "2c", 0.4693, 0.3122, 0.292], ["Ti", "2c", 0.8328, 0.1843, 0.2458], ["Ti", "2c", 0.8401, 0.1864, 0.7453], ["Ti", "2c", 0.9672, 0.3098, 0.0436], ["Ti", "2c", 0.974, 0.3182, 0.5406], ["O", "1a", 0.284, 0, 0.0653], ["O", "1a", 0.2971, 0, 0.5592], ["O", "1a", 0.7865, 0, 0.3205], ["O", "1a", 0.7949, 0, 0.8088], ["O", "1b", 0.0107, 0.5, 0.9739], ["O", "1b", 0.0187, 0.5, 0.4655], ["O", "1b", 0.5101, 0.5, 0.2254], ["O", "1b", 0.5195, 0.5, 0.7303], ["O", "2c", 0.0543, 0.1908, 0.9077], ["O", "2c", 0.0652, 0.1822, 0.4177], ["O", "2c", 0.2411, 0.3239, 0.1325], ["O", "2c", 0.2604, 0.315, 0.6295], ["O", "2c", 0.3794, 0.3707, 0.926], ["O", "2c", 0.3852, 0.3615, 0.4294], ["O", "2c", 0.421, 0.1347, 0.3588], ["O", "2c", 0.4326, 0.134, 0.8521], ["O", "2c", 0.5472, 0.1826, 0.1623], ["O", "2c", 0.5644, 0.1817, 0.6573], ["O", "2c", 0.7392, 0.3196, 0.3713], ["O", "2c", 0.7446, 0.3171, 0.8759], ["O", "2c", 0.8737, 0.3694, 0.1727], ["O", "2c", 0.8763, 0.3638, 0.6799], ["O", "2c", 0.926, 0.1405, 0.1065], ["O", "2c", 0.9311, 0.1316, 0.6148]], "relaxed_in": "r²SCAN+U (U = 1.4 eV on Ti)", "before_relaxation": {"source": "a calculated one from the Materials Project", "space_group": "P2_1/m", "cell": {"a": 7.561, "b": 10.047, "c": 10.598, "beta": 109.73}, "sites": [["Mg", "2e", 0.1525, 0.25, 0.2718], ["Ti", "2e", 0.1516, 0.25, 0.7703], ["Ti", "2e", 0.6502, 0.25, 0.5204], ["Ti", "2e", 0.6553, 0.25, 0.0236], ["Ti", "4f", 0.181, 0.5609, 0.7251], ["Ti", "4f", 0.1824, 0.559, 0.2269], ["Ti", "4f", 0.3154, 0.061, 0.5232], ["Ti", "4f", 0.3166, 0.0611, 0.0255], ["O", "2e", 0.3672, 0.25, 0.9509], ["O", "2e", 0.3721, 0.25, 0.4554], ["O", "2e", 0.8584, 0.25, 0.1988], ["O", "2e", 0.8658, 0.25, 0.6999], ["O", "4f", 0.0933, 0.0669, 0.3597], ["O", "4f", 0.0944, 0.0699, 0.8611], ["O", "4f", 0.226, 0.1204, 0.6616], ["O", "4f", 0.2274, 0.1142, 0.1591], ["O", "4f", 0.2741, 0.6199, 0.0881], ["O", "4f", 0.2752, 0.6206, 0.5884], ["O", "4f", 0.4072, 0.5691, 0.3899], ["O", "4f", 0.4073, 0.569, 0.8909]]}}, "values": {"formation_energy_eV_per_atom": -3.234, "energy_above_hull_meV_per_atom": 1, "band_gap_eV": 0.57, "density_g_per_cm3": 3.85, "volume_Å3_per_atom": 11.73, "magnetic_order": "ferrimagnetic", "kind_of_order_is_decided_in_this_method": false, "net_moment_μB_per_formula_unit": 1.0, "dimensions_of_bonding": 3, "is_polar": true, "nearest_neighbours_Å": {"Ti–O": 1.82, "Mg–O": 2.0}, "neighbours": {"Mg1 and Mg2": "6 O at 2.00 to 2.25 Å", "Ti1, Ti2, Ti3, Ti4, Ti5, Ti6, Ti7, Ti11 and Ti14": "6 O at 1.89 to 2.28 Å", "Ti8, Ti9, Ti10, Ti12 and Ti13": "6 O at 1.82 to 2.25 Å", "O1, O4, O6 and O8": "3 Ti at 2.00 to 2.08 Å and 1 Mg at 2.01 to 2.08 Å", "O2, O3, O5, O7, O10, O11, O18, O19 and O20": "4 Ti at 1.92 to 2.28 Å", "O9 and O12": "3 Ti at 1.91 to 2.14 Å and 1 Mg at 2.17 to 2.25 Å", "O13, O15, O16, O21, O22 and O24": "3 Ti at 1.82 to 2.10 Å", "O14 and O23": "2 Ti at 1.84 to 1.94 Å and 1 Mg at 2.00 to 2.02 Å", "O17": "4 Ti at 1.96 to 2.13 Å"}, "shortest_distances_of_other_pairs_Å": {"Ti–Ti": 2.93, "Mg–Ti": 3.13}, "lowest_mixture_of_other_formulas": [{"formula": "MgTi14O25", "space_group": "C2/c", "share_of_atoms": 0.833, "formation_energy_eV_per_atom": -3.232, "structure_is_from": "the Materials Project"}, {"formula": "MgTi5O10", "space_group": "P2_1/m", "share_of_atoms": 0.167, "formation_energy_eV_per_atom": -3.247, "structure_is_from": "the Materials Project"}], "energy_above_that_mixture_meV_per_atom": 1}, "notes_on_the_results": {"notes": ["The crystal's relaxation began in space group P2_1/m with 64 atoms in the primitive cell, and didn't keep that symmetry.", "Through its 6 O, each Mg shares edges with 6 Ti, and corners with 4 Ti. Through its 6 O, each Ti shares edges with 0 to 1 Mg and 5 to 6 Ti, and corners with 0 to 1 Mg and 3 to 4 Ti (Ti–O–Ti 124 to 158°).", "Another structure of this formula, one from the Materials Project in space group Cm, lies 2 meV per atom below the crystal, which counts as a tie, and has nearly the same volume.", "The magnetic order is undecided, since the runs disagree on how the lowest states rank.", "Against the structure on which the magnetic orders were first compared, the lowest one's relaxation shifts atoms by up to 0.15 Å.", "Occupations of the d shells' natural orbitals, out of 1 for each spin, with U = 1.4 eV on Ti: Ti1, majority 0.93, 0.22, 0.19, 0.14, 0.11 and minority 0.20, 0.18, 0.12, 0.10, 0.08; Ti4, majority 0.94, 0.22, 0.20, 0.14, 0.13 and minority 0.20, 0.18, 0.12, 0.10, 0.07; Ti3, majority 0.89, 0.25, 0.20, 0.14, 0.13 and minority 0.21, 0.18, 0.13, 0.10, 0.08; Ti5, majority 0.94, 0.22, 0.19, 0.15, 0.11 and minority 0.20, 0.19, 0.13, 0.10, 0.08. Other sites are left out.", "The electrons with a U may settle in several states, and this is the lowest that a search found in this cell. The orbitals with a U have less symmetry than the starting structure, and the atoms were free to follow.", "Whether the band gap is direct is left open, since the calculated cell is nearly 4 copies of a smaller one, whose bands it folds together."]}, "run_times": {"relaxation_and_ground_state": ["The learned potential PET-MAD, first guess at the structure, which DFT may not use (64 atoms): 28 s on 4 vCPUs (AMD EPYC).", "r²SCAN+U single point, 120 runs: from 16 s (64 atoms, 24 k-points, light settings) to 7.3 min (128 atoms, 32 k-points, spin-polarised) on 16 vCPUs, summing to 3.3 h.", "r²SCAN+U search for the lowest filling of the orbitals, 2 runs (64 atoms, 4 k-points, spin-polarised, light settings): 3.4 to 3.6 min each on 16 vCPUs (AMD EPYC).", "r²SCAN+U search for the lowest filling of the orbitals (64 atoms, 4 k-points, spin-polarised, light settings): 3.5 min on 4 vCPUs (AMD EPYC).", "r²SCAN+U relaxation, 8 runs: from 2.2 min (64 atoms, 24 k-points, spin-polarised, 7 steps) to 11 min (64 atoms, 60 k-points, spin-polarised, 25 steps) on 16 vCPUs (AMD EPYC), summing to 46 min.", "r²SCAN+U single point, 9 runs (spin-polarised): from 2.2 min (64 atoms, 24 k-points, light settings) to 12 min (64 atoms, 48 k-points) on 16 vCPUs (AMD EPYC), summing to 50 min.", "r²SCAN+U single point with band energies, 2 runs (64 atoms, 48 k-points, spin-polarised): 3.6 min (bands at 32 k-points) and 4.3 min (bands at 77 k-points) on 16 vCPUs (AMD EPYC).", "Together these used 83 vCPU-hours."]}}